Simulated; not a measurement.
{"material": "amorphous In₅₈Sn₃₃Ga₉ oxide", "family": "amorphous oxide semiconductors", "design": {"base": "In", "second": "Ga", "second_percent": 9, "third": "Sn", "third_percent": 33, "fourth": null, "fourth_percent": 0}, "nominal_atomic_percent": {"Ga": 3.38, "In": 21.76, "O": 62.48, "Sn": 12.38}, "method": "One cell of this glass, which learned potentials quenched from the melt and DFT then relaxed. One cell's values scatter about the glass's. Springs kept the hot anions from pairing. So fast a quench leaves more disorder than a real glass has, and the composition may really crystallise or unmix. VASP then calculated the cells in r²SCAN+rVV10 at one k-point, without spin. A cell counts as relaxed if no force is over 0.15 eV/Å. A learned potential proposes how the ions follow a strain or a field, and directions in which it slides are pinned. That can leave one cell's modulus a fifth too high. The moduli are Voigt's averages, an upper bound. Neighbours are counted within 1.32 times the cation's usual distance to its three nearest anions, and their means are over the cations. The mean bond length averages each kind of bond's median. The formation energy is from the elements' crystals and molecules, whose runs had their own cutoff and k-meshes, with no correction. The electrons' responses are plain r²SCAN's. ε∞ is from our DFT code, by perturbation theory on a 3×3×3 mesh, with the cells as VASP had relaxed them. The ions' part of κ is VASP's, with Born charges from a finite field at one k-point. The spectrum is VASP's, of independent electrons on a 3×3×3 mesh, with the empty bands raised by HSE06's shift. Tauc's line is fitted where α is 30,000 to 200,000 per cm, and no gap is given where it ends well below the cells' lowest transitions. The index is at 633 nm, from our DFT code's ε∞, with that spectrum's dispersion.", "check_against_measurements": {"summary": "Against measurements on dense films and bulk glasses of oxides and oxynitrides, this method's mean error, and its root-mean-square error in a change, were: density 1% low and 5% (45 cases); Young's modulus 18% low and 21% (29 cases); index 1% high and 3% (34 cases); dielectric constant κ 3% low and 37% (76 cases); Tauc gap 13% low and 23% (31 cases, and 1 with no value). Over amorphous materials of all sorts, they were 1% high and 2% for 50 bond lengths, and 1% high and 13% for 53 coordination numbers. No formation energy or thermal conductivity was compared. Those cases had ε∞ from VASP's finite field at one k-point, so the index and κ with our DFT code's ε∞ haven't been compared with measurements.", "properties": {"density": {"bar": "met", "least_change_taken_as_resolved": "12%"}, "Young's modulus": {"bar": "missed, with an error in a change of 21% (23% among films), against a bar of 11% and 64% for predicting no change", "least_change_taken_as_resolved": "26%"}, "refractive index": {"bar": "missed, with an error in a change of 4.1% among films, against a bar of 3.5% and 19% for predicting no change", "least_change_taken_as_resolved": "7%"}, "dielectric constant κ": {"bar": "missed, with an error in a change of 37% (45% among films), against a bar of 15% and 90% for predicting no change", "least_change_taken_as_resolved": "57%"}, "mean bond length": {"bar": "missed, with an error in a change of 2.7% among films, against a bar of 2% and 22% for predicting no change", "least_change_taken_as_resolved": "4%"}, "mean coordination number": {"bar": "missed, with an error in a change of 13% (15% among films), against a bar of 10% and 69% for predicting no change", "least_change_taken_as_resolved": "17%"}}}, "atoms_in_the_cell": {"Ga": 4, "In": 22, "O": 63, "Sn": 12}, "density_g_per_cm3": 6.691, "youngs_modulus_gpa": 109.853, "mean_coordination": 5.632, "mean_bond_length_angstrom": 2.111, "formation_energy_ev_per_atom": -1.808, "static_dielectric_constant": 16.468, "refractive_index": 2.139, "bulk_modulus_gpa": 87.24, "shear_modulus_gpa": 42.574, "electronic_dielectric_constant": 4.338, "hse06_gap_between_levels_at_gamma_ev": 2.422, "failures": [], "structure_from_the_learned_potential": {"cubic_cell_side_angstrom": 10.943, "positions_angstrom": {"Ga": [[1.716, 10.513, 1.305], [8.265, 10.04, 4.799], [2.766, 2.97, 4.277], [3.428, 7.852, 0.184]], "In": [[4.342, 1.057, 10.939], [0.769, 8.322, 2.819], [0.695, 5.945, 0.298], [9.609, 3.328, 9.064], [5.572, 4.039, 6.235], [6.031, 6.177, 3.641], [8.604, 7.627, 2.451], [2.569, 5.849, 3.374], [6.73, 7.499, 7.029], [10.342, 8.029, 5.737], [2.135, 0.333, 5.727], [6.362, 4.269, 9.152], [1.133, 5.353, 6.626], [10.509, 1.064, 3.294], [8.54, 10.43, 8.032], [10.433, 4.602, 3.575], [7.908, 4.568, 0.988], [1.231, 2.635, 0.836], [5.362, 9.512, 2.721], [7.762, 1.344, 0.775], [8.628, 6.947, 9.702], [4.051, 9.775, 8.088]], "O": [[5.017, 8.658, 0.827], [4.405, 1.676, 3.761], [10.343, 8.107, 1.333], [1.501, 7.746, 4.612], [1.467, 1.643, 4.358], [0.833, 10.409, 2.914], [5.065, 8.667, 6.582], [2.831, 1.723, 9.597], [7.203, 8.69, 8.83], [6.056, 0.077, 1.076], [2.036, 4.331, 0.146], [10.718, 2.893, 2.299], [5.849, 4.925, 1.893], [9.557, 8.835, 3.942], [10.213, 6.03, 5.198], [7.871, 3.035, 10.351], [0.684, 6.063, 2.407], [2.338, 8.823, 1.362], [5.1, 4.457, 4.28], [4.036, 9.965, 4.357], [2.625, 1.109, 1.239], [9.17, 3.541, 5.031], [7.559, 2.782, 2.263], [8.462, 6.532, 7.696], [1.499, 1.606, 7.338], [5.198, 10.727, 9.516], [6.713, 10.613, 3.972], [7.586, 3.75, 7.287], [7.123, 5.757, 10.392], [3.548, 3.204, 5.946], [1.811, 7.142, 9.928], [4.05, 0.615, 6.743], [8.698, 5.569, 2.624], [4.186, 7.883, 9.342], [8.53, 9.012, 6.354], [2.28, 9.447, 6.644], [9.192, 0.171, 1.77], [3.33, 6.382, 1.339], [7.151, 6.026, 5.444], [9.325, 0.638, 4.928], [5.5, 5.722, 7.623], [10.78, 10.272, 8.068], [2.265, 9.97, 9.261], [4.122, 7.097, 3.97], [1.487, 4.519, 4.681], [2.402, 4.53, 8.15], [0.076, 2.205, 10.069], [9.196, 1.571, 7.83], [5.163, 2.933, 8.092], [0.353, 7.289, 7.375], [8.204, 10.797, 10.159], [6.758, 8.024, 3.236], [10.362, 4.429, 7.489], [10.058, 8.428, 9.724], [5.004, 2.772, 0.918], [9.82, 5.221, 10.542], [0.424, 10.68, 10.911], [7.111, 0.329, 6.565], [3.043, 3.875, 2.636], [7.935, 8.471, 0.555], [2.939, 6.653, 6.698], [6.525, 2.375, 5.074], [4.506, 4.986, 9.969]], "Sn": [[8.801, 5.111, 6.327], [3.2, 2.657, 7.842], [3.977, 4.557, 0.866], [5.706, 3.014, 2.986], [5.431, 0.575, 5.27], [3.385, 8.226, 5.441], [0.991, 0.704, 9.081], [8.294, 2.019, 6.092], [9.623, 9.73, 0.326], [0.874, 8.585, 8.742], [6.413, 9.473, 10.538], [3.683, 6.103, 8.497]]}}, "structure_relaxed_by_dft": {"cubic_cell_side_angstrom": 10.913, "positions_angstrom": {"Ga": [[1.711, 10.488, 1.358], [8.168, 9.921, 4.586], [2.72, 2.973, 4.255], [3.446, 7.849, 0.186]], "In": [[4.319, 1.04, 0.017], [0.744, 8.308, 2.955], [0.716, 5.962, 0.294], [9.548, 3.319, 9.01], [5.527, 4.107, 6.205], [6.165, 6.176, 3.598], [8.677, 7.582, 2.411], [2.657, 5.893, 3.356], [6.675, 7.482, 7.038], [9.918, 7.902, 5.987], [2.121, 0.256, 5.634], [6.319, 4.186, 9.15], [1.176, 5.338, 6.562], [10.451, 1.08, 3.31], [8.404, 10.468, 8.002], [10.441, 4.594, 3.537], [7.899, 4.543, 0.956], [1.197, 2.602, 0.775], [5.235, 9.313, 2.836], [7.717, 1.309, 0.82], [8.637, 6.922, 9.629], [4.032, 9.786, 8.076]], "O": [[5.072, 8.539, 0.892], [4.353, 1.714, 3.761], [10.397, 8.136, 1.364], [1.749, 7.525, 4.503], [1.401, 1.661, 4.37], [0.845, 10.386, 2.992], [5.071, 8.703, 6.567], [2.808, 1.7, 9.564], [7.203, 8.645, 8.83], [6.021, 0.055, 1.082], [2.012, 4.309, 0.129], [10.667, 2.881, 2.259], [5.855, 4.946, 1.853], [9.608, 8.724, 4.029], [10.165, 6.017, 5.149], [7.842, 2.984, 10.328], [0.68, 6.04, 2.392], [2.372, 8.812, 1.388], [5.045, 4.553, 4.245], [3.887, 10.006, 4.406], [2.618, 1.128, 1.275], [9.18, 3.484, 4.999], [7.524, 2.78, 2.272], [8.6, 6.675, 7.53], [1.476, 1.542, 7.276], [5.192, 10.675, 9.518], [6.558, 10.593, 3.965], [7.597, 3.748, 7.314], [7.137, 5.716, 10.284], [3.53, 3.229, 5.917], [1.873, 7.073, 9.817], [3.977, 0.648, 6.746], [8.62, 5.538, 2.64], [4.223, 7.895, 9.322], [8.23, 9.081, 6.286], [2.256, 9.366, 6.656], [9.142, 0.104, 1.815], [3.296, 6.362, 1.315], [7.121, 5.948, 5.472], [9.171, 0.589, 4.855], [5.509, 5.732, 7.65], [10.678, 10.196, 8.05], [2.241, 9.951, 9.254], [4.336, 7.279, 3.847], [1.492, 4.518, 4.633], [2.395, 4.503, 8.119], [0.045, 2.2, 9.988], [9.199, 1.558, 7.763], [5.136, 2.922, 8.031], [0.445, 7.269, 7.261], [8.193, 10.76, 10.144], [6.929, 8.094, 3.346], [10.359, 4.446, 7.478], [10.149, 8.319, 9.743], [5.002, 2.774, 0.896], [9.797, 5.203, 10.526], [0.423, 10.716, 0.008], [6.945, 0.491, 6.659], [3.068, 3.892, 2.627], [7.967, 8.395, 0.531], [3.044, 6.579, 6.641], [6.485, 2.455, 5.031], [4.497, 4.969, 9.947]], "Sn": [[8.802, 5.044, 6.294], [3.17, 2.617, 7.791], [3.942, 4.532, 0.853], [5.661, 3.054, 2.983], [5.369, 0.653, 5.28], [3.433, 8.192, 5.437], [0.948, 0.688, 9.02], [8.238, 2.002, 6.05], [9.629, 9.696, 0.304], [0.922, 8.551, 8.647], [6.405, 9.421, 10.557], [3.654, 6.095, 8.51]]}}, "run_times": ["r²SCAN response to a field in our DFT code, 4 runs (96 to 101 atoms): 27 to 31 s each on one H100."]}